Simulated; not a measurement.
{"formula": "Pd4Pt5Ag2", "space_group": "C2/m", "property": "relaxed structure and formation energy", "method": {"name": "r²SCAN", "program": "dft", "known_error": "On alloys and other crystals with few anions or none in our tests, it missed measured formation enthalpies by 0.05 eV per atom and volumes by 1.5% on average. Its competing phases and elements may have used any of our builds. Put on one zero, their energies agreed within 0.13 meV per atom in nine of ten, but about one magnetic run in fifty ended in another state."}, "notes": ["A learned potential took the relaxation's first steps, and DFT finished it. No distortion of lower symmetry was looked for, except any that an order of spins or orbitals brings, so the crystal may be unstable against one.", "The values with spin–orbit coupling rest on a further run, with no atom moved. All the others leave it out.", "The hull is built from a list of measured and predicted phases of these elements, in the same method. Most of those were relaxed by a learned potential and then loosely by DFT, which in a few left the potential's cell as it was.", "In our tests the cohesive energies of 22 transition metals missed by 0.4 eV per atom on average, and a compound carries its elements' errors in proportion.", "The states at the Fermi level are averaged over about 0.1 eV.", "A label such as Pd1 counts that element's sites, in the structure's order.", "The formation energy is relative to fcc Pd (ferromagnetic in r²SCAN, unlike the real metal; the moments lower that metal by about 10 meV per Pd atom), fcc Pt and fcc Ag.", "Our list of phases has no other structure of this formula, so none was compared."], "structure": {"cell": {"a": 18.24, "b": 2.731, "c": 6.971, "beta": 96.76}, "sites": [["Pd", "4i", 0.3145, 0, 0.5541], ["Pd", "4i", 0.4617, 0, 0.6523], ["Pt", "2a", 0, 0, 0], ["Pt", "4i", 0.26, 0, 0.1755], ["Pt", "4i", 0.3709, 0, 0.9343], ["Ag", "4i", 0.0995, 0, 0.696]], "relaxed_in": "r²SCAN", "before_relaxation": {"source": "a calculated one from the Alexandria database", "space_group": "C2/m", "cell": {"a": 18.407, "b": 2.759, "c": 7.022, "beta": 96.79}, "sites": [["Pd", "4i", 0.3144, 0, 0.5556], ["Pd", "4i", 0.4617, 0, 0.6539], ["Pt", "2a", 0, 0, 0], ["Pt", "4i", 0.2603, 0, 0.1756], ["Pt", "4i", 0.3707, 0, 0.935], ["Ag", "4i", 0.0996, 0, 0.6958]]}}, "values": {"formation_energy_eV_per_atom": 0.003, "energy_above_hull_meV_per_atom": 59, "cohesive_energy_eV_per_atom": 4.59, "band_gap_eV": 0.0, "states_at_fermi_level_per_eV_per_atom": 1.13, "unenhanced_sommerfeld_coefficient_mJ_per_K2_per_mol_of_atoms": 2.66, "density_g_per_cm3": 15.57, "volume_Å3_per_atom": 15.67, "magnetic_order": "none", "formation_energy_with_spin_orbit_eV_per_atom": 0.004, "band_gap_with_spin_orbit_eV": 0.0, "states_at_fermi_level_with_spin_orbit_per_eV_per_atom": 1.07, "dimensions_of_bonding": 3, "is_polar": false, "nearest_neighbours_Å": {"Pd–Pd": 2.68, "Pd–Pt": 2.71, "Pt–Pt": 2.71, "Ag–Ag": 2.73}, "neighbours": {"Pd1": "5 Pd (1 at 2.69, 2 at 2.73 and 2 at 2.75 Å), 4 Pt (1 at 2.71, 1 at 2.73 and 2 at 2.80 Å) and 2 Ag at 2.83 Å", "Pd2": "4 Pd (1 at 2.68, 1 at 2.69 and 2 at 2.73 Å), 3 Pt (1 at 2.72 and 2 at 2.80 Å) and 4 Ag (2 at 2.85 and 2 at 2.89 Å)", "Pt1": "6 Pt (4 at 2.71 and 2 at 2.73 Å), 4 Pd at 2.80 Å and 2 Ag at 2.95 Å [cuboctahedron]", "Pt2": "3 Pd (1 at 2.71 and 2 at 2.80 Å), 7 Pt (2 at 2.73, 3 at 2.78 and 2 at 2.79 Å) and 2 Ag at 2.95 Å [anticuboctahedron]", "Pt3": "7 Pt (2 at 2.71, 2 at 2.73 and 3 at 2.78 Å), 2 Pd at 2.72 and 2.73 Å and 2 Ag at 2.91 Å", "Ag": "2 Ag at 2.73 Å, 6 Pd (2 at 2.83, 2 at 2.85 and 2 at 2.89 Å) and 5 Pt (2 at 2.91 and 3 at 2.95 Å)"}, "lowest_mixture_of_other_formulas": [{"formula": "Pd3Pt5", "space_group": "R-3m", "share_of_atoms": 0.436, "formation_energy_eV_per_atom": -0.036, "structure_is_from": "Alexandria"}, {"formula": "Pd2PtAg", "space_group": "Cmmm", "share_of_atoms": 0.4, "formation_energy_eV_per_atom": -0.066, "structure_is_from": "OQMD"}, {"formula": "PtAg", "space_group": "R-3m", "share_of_atoms": 0.164, "formation_energy_eV_per_atom": -0.082, "structure_is_from": "the Materials Project"}], "energy_above_that_mixture_meV_per_atom": 59}, "notes_on_the_results": {"notes": ["No lower state came from starting with parallel or opposed spins."]}, "run_times": {"relaxation_and_ground_state": ["The learned potential PET-MAD, first guess at the structure, which DFT may not use (11 atoms): 12 s on 4 vCPUs (AMD EPYC).", "r²SCAN single point, 3 runs (11 atoms): from 24 s (225 k-points, light settings) to 38 s (60 k-points, spin-polarised) on 4 vCPUs (Intel Xeon), summing to 95 s.", "r²SCAN single point, 18 runs: from 8 s (11 atoms, 225 k-points, spin-polarised, light settings) to 82 s (22 atoms, 120 k-points, spin-polarised, light settings) on 16 vCPUs, summing to 6.8 min.", "r²SCAN relaxation, 2 runs (11 atoms): 18 s (270 k-points, 5 steps) and 18 s (576 k-points, 4 steps) on 16 vCPUs.", "r²SCAN single point with band energies (11 atoms, 270 k-points, bands at 404 k-points): 45 s on 16 vCPUs (Intel Xeon).", "r²SCAN single point with density of states (11 atoms, 144 k-points, 1,152-point k-mesh for the density of states): 13 s on 16 vCPUs (AMD EPYC).", "r²SCAN+SOC single point with density of states (11 atoms, 144 k-points, 1,152-point k-mesh for the density of states): 46 s on 16 vCPUs (AMD EPYC).", "Together these used 2.5 vCPU-hours."]}}